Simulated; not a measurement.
{"formula": "Rh5Ir2Pt5", "space_group": "C2/m", "property": "Mössbauer parameters", "of": {"nucleus": "193Ir"}, "method": {"name": "r²SCAN", "program": "dft", "known_error": "These runs use's own PAW data, which differ from the ground state's."}, "notes": ["Spin–orbit coupling is left out, which can move the gradients at and beside Ir and Pt. In our tests it moved some heavy elements' by next to nothing, and Bi's in Bi₂Se₃ by over half."], "values": {"sites": {"Ir": {"isomer_shift_mm_per_s": -0.13, "quadrupole_splitting_mm_per_s": -0.15, "Vzz_1e21_V_per_m2": -0.9, "asymmetry": 0.59, "Vzz_axis": "along c"}}}, "structure": {"cell": {"a": 11.614, "b": 3.858, "c": 8.653, "beta": 116.66}, "sites": [["Rh", "2a", 0, 0, 0], ["Rh", "4i", 0.1666, 0, 0.499], ["Rh", "4i", 0.2526, 0, 0.2535], ["Ir", "4i", 0.0835, 0, 0.7467], ["Pt", "2d", 0, 0.5, 0.5], ["Pt", "4i", 0.333, 0, 0.9992], ["Pt", "4i", 0.4154, 0, 0.7483]], "relaxed_in": "r²SCAN", "starting_structure": "a calculated one from the Alexandria database"}, "ground_state": {"method": "r²SCAN", "program": "dft", "energy_above_hull_meV_per_atom": 50, "magnetic_order": "none"}, "notes_on_the_results": {"notes": ["The parameters are for atoms at rest. Velocities are for the γ ray of 73 keV. The splitting has the sign of eQVzz, for the ground level's tabulated quadrupole moment Q of +751 mb (Stone, IAEA, INDC(NDS)-0833, 2021).", "At Ir, a coarser mesh of k-points changes the quadrupole splitting by 0.03 mm/s.", "By Löwdin's projections in the DFT code, Ir's d orbitals hold 7.87 electrons, and dxy + dx²−y² − (dxz + dyz)/2 − dz² is −0.02, with z along the axis of Vzz. These counts move charge from anions to cations, so they compare only between sites with like neighbours, and to about 0.03 electron. A positive imbalance makes Vzz more positive, but uneven p orbitals, which aren't counted, often outweigh it.", "The isomer shift is against Ir metal, from the density at the nucleus by a straight line that is fitted to the measured shifts of 7 sites. So few sites make the known error itself unsure, and five of them are complex ions, which we calculated in salts of our own choice."]}, "run_times": {"this_property": ["r²SCAN single point with electric field gradients (12 atoms, 1,152 k-points): 48 s on 16 vCPUs (Intel Xeon).", "r²SCAN single point with electric field gradients on a coarser k-mesh as a check (12 atoms, 525 k-points): 46 s on 4 vCPUs (Intel Xeon).", "r²SCAN single point (12 atoms, 525 k-points): 46 s on 16 vCPUs (Intel Xeon).", "Together these used 28 vCPU-minutes."]}}